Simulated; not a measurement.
{"formula": "AgTaMoO6", "space_group": "P-31c", "property": "elastic stiffness", "method": {"name": "r²SCAN, from the stresses under strains of about 1% with the atoms relaxed, at 0 K", "program": "dft", "known_error": "In our tests of r²SCAN on semiconductors and insulators without moments, the bulk modulus was typically 6% from the measured one (167 crystals), and the shear modulus 4%, mostly too high (57)."}, "notes": ["The constants are the independent ones, in Voigt's notation, with x along a and y in the plane of a and b.", "The first three moduli are a polycrystal's, as Hill's means of Reuss's and Voigt's bounds, and they give the sound speeds and the Debye temperature. The hydrostatic bulk modulus is a single crystal's, in the limit of zero pressure. The minimum conductivity is Cahill's estimate of what vibrations alone would carry in the same solid fully disordered, at high temperature, and isn't the crystal's.", "An elastically stable crystal can still have unstable vibrations.", "The values leave out spin–orbit coupling.", "The remaining notes are on the crystal's structure and ground state.", "r²SCAN puts Cu's and Ag's filled d levels too high, so such a compound's gap is typically 0.8 to 1.5 eV too narrow, and can close."], "caution": "Some of these results are doubtful; see the notes after them.", "structure": {"cell": {"a": 5.22, "c": 9.904}, "sites": [["Ag", "2b", 0, 0, 0], ["Ta", "2c", "1/3", "2/3", 0.25], ["Mo", "2d", "2/3", "1/3", 0.25], ["O", "12i", 0.0088, 0.3844, 0.6415]], "relaxed_in": "r²SCAN", "starting_structure": "a calculated one from the Alexandria database"}, "values": {"bulk_modulus_GPa": 84.7, "shear_modulus_GPa": 28.2, "young_modulus_GPa": 76.1, "poisson_ratio": 0.35, "elastically_stable": true, "elastic_constants_GPa": {"C11": 222, "C12": 147, "C13": 36.9, "C33": 69.0, "C44": 15.1, "C15": 1.1}, "density_g_per_cm3": 6.83, "hydrostatic_bulk_modulus_GPa": 63.2, "bulk_modulus_bounds_GPa": [63.2, 106], "shear_modulus_bounds_GPa": [23.3, 33.1], "universal_anisotropy_index": 2.8, "bulk_over_shear_modulus": 3.0, "young_moduli_along_x_y_z_GPa": [122, 122, 61.6], "linear_compressibilities_along_x_y_z_per_TPa": [1.41, 1.41, 13.0], "longitudinal_sound_speed_km_per_s": 4.23, "transverse_sound_speed_km_per_s": 2.03, "mean_sound_speed_km_per_s": 2.28, "debye_temperature_K": 289, "minimum_lattice_thermal_conductivity_W_per_m_K": 0.84}, "ground_state": {"method": "r²SCAN", "program": "dft", "energy_above_hull_meV_per_atom": 95, "magnetic_order": "none"}, "notes_on_the_results": {"notes": ["The crystal is so anisotropic that its polycrystal's moduli are only a rough guide."]}, "run_times": {"this_property": ["r²SCAN relaxation in a fixed cell for the elastic constants, 5 runs (18 atoms, 108 k-points): from 6 s (1 step) to 29 s (7 steps) on 16 vCPUs (AMD EPYC), summing to 89 s."]}}